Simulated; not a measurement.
{"formula": "TlSmMo2O8", "space_group": "P4/nnc", "property": "Bader charges", "method": {"name": "r²SCAN, with Bader's analysis of the density", "program": "our DFT code", "known_error": "In our tests on ten compounds of lanthanides with 4f in the core, our DFT code's charge on the lanthanide was 0.03 to 0.08 e higher than VASP's, and no other element's differed by more."}, "notes": ["A Bader charge is not an oxidation state: in a salt it's usually smaller, and in an alloy it also counts how the atoms share the space.", "Our own script averages the atoms' charges, and gives any maximum of the density on a bond between two like atoms of a non-metal or metalloid to those atoms.", "The values leave out spin–orbit coupling.", "The remaining notes are on the crystal's structure and ground state.", "Sm is calculated as trivalent, with its 4f electrons held in the core, so their moment and levels are left out. Its PAW file is pslibrary's, regenerated with an added f projector that was set by agreement with VASP.", "Sm's empty 4f level may really lie below the conduction band, and narrow the gap.", "The gap in r²SCAN is usually too narrow, unless a real 4f level lies inside it.", "The ground state's values with spin–orbit coupling are our DFT code's without it, plus the changes that VASP finds in r²SCAN, since our DFT code can't add it with our PAW files that hold 4f electrons in the core."], "structure": {"origin_choice": 2, "cell": {"a": 6.256, "c": 9.491}, "sites": [["Tl", "2a", 0.25, 0.25, 0.25], ["Sm", "2b", 0.25, 0.25, 0.75], ["Mo", "4d", 0.25, 0.75, 0], ["O", "16k", 0.0541, 0.636, 0.1116]], "relaxed_in": "r²SCAN", "starting_structure": "a calculated one from the Materials Project"}, "values": {"mean_charges_e": {"Tl": 0.83, "Sm": 2.34, "Mo": 2.73, "O": -1.08}, "mean_basin_volumes_Å3": {"Tl": 29.1, "Sm": 14.9, "Mo": 10.6, "O": 15.1}}, "ground_state": {"method": "r²SCAN", "program": "our DFT code", "energy_above_hull_meV_per_atom": 0, "magnetic_order_without_4f_moments": "none"}, "run_times": {"this_property": ["Our DFT code, r²SCAN single point with Bader charges (24 atoms, 100 k-points): 20 s on 4 vCPUs (AMD EPYC)."]}}